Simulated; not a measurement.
{"formula": "PbSO4", "space_group": "Pnma", "property": "refractive index and optical absorption", "method": {"name": "r²SCAN by independent particles, moved to HSE06's gap, without excitons, local fields, phonons or spin–orbit coupling", "program": "dft", "known_error": "In our tests on 54 crystals with direct gaps over 1.2 eV, it missed the refractive index measured below the gap by 3% on average, while Abbe numbers were about a quarter too high, and absorption near the edge was often only half the measured."}, "notes": ["If p, d or f levels of Pb form a band edge, spin–orbit coupling mixes them, which can brighten a weak or forbidden transition, though not one that parity forbids, and can shrink the spread between polarisations.", "The onsets share the error of HSE06's gap. In our tests on 56 compounds of Tl, Pb or Bi, HSE06 without spin–orbit coupling missed the measured gap by 0.5 eV on average, and was usually too wide.", "Coordinates of k are in the reciprocal axes of the conventional cell.", "The remaining notes are on the crystal's structure and ground state.", "The gap in r²SCAN is typically 20 to 30% too narrow, by our tests.", "With spin–orbit coupling a gap in r²SCAN is usually too narrow, so it needn't be nearer the real one than the gap without."], "caution": "Some of these results are doubtful; see the notes after them.", "values": {"refractive_index_at_long_wavelengths": 1.87, "electronic_permittivity": 3.51, "refractive_index_at_589_nm": 1.9, "refractive_index_at_589_nm_by_polarisation": {"along a": 1.92, "along b": 1.89, "along c": 1.9}, "birefringence_at_long_wavelengths": 0.024, "birefringence_at_589_nm": 0.025, "abbe_number": 45, "onset_of_direct_absorption_at_1_per_μm_eV": 6.03, "onset_above_band_gap_eV": 0.43, "onset_of_direct_absorption_at_10_per_μm_eV": 6.37, "direct_absorption_at_589_nm_per_μm": 0, "efficiency_of_an_ideal_solar_cell_0.5_μm_thick_by_direct_absorption_percent": 0.0}, "measured": ["Measured: refractive index 1.88 (anglesite, at 589 nm, birefringent).", "Measured: refractive index 1.88 (at 589 nm).", "Measured: refractive index 1.9 (anglesite, at 589 nm).", "Measured: refractive index 1.8823 (anglesite, at 589 nm, single value).", "Measured: refractive index 1.89 (anglesite, at 589 nm).", "Measured: size of the birefringence 0.017 (anglesite, single crystal, at 589 nm).", "Measured: size of the birefringence 0.017 (anglesite, at 589 nm, gamma minus alpha)."], "structure": {"cell": {"a": 8.456, "b": 5.417, "c": 6.983}, "sites": [["Pb", "4c", 0.1914, 0.25, 0.1696], ["S", "4c", 0.065, 0.25, 0.6822], ["O", "4c", 0.1957, 0.25, 0.5408], ["O", "4c", 0.4087, 0.25, 0.9081], ["O", "8d", 0.0815, 0.0264, 0.806]], "relaxed_in": "r²SCAN", "starting_structure": "a measured one from the Crystallography Open Database"}, "ground_state": {"method": "r²SCAN", "program": "dft", "energy_above_hull_meV_per_atom": 0, "magnetic_order": "none"}, "notes_on_the_results": {"notes": ["Every transition is moved up by 0.96 eV, which makes the least direct gap 5.90 eV, as in HSE06. The band gap in HSE06 is 5.59 eV, and without phonons nothing is absorbed between the two.", "The transition across r²SCAN's least direct gap, at the zone-boundary point k = (0, 0.5, 0.5), is weak: its Kane energy 2|p|²/m is 0.17 eV, as a mean over polarisations (0.51 along a, 0.00 along b and 0.00 along c). Several states lie at each end, and the Kane energy is summed over those at one end. The first transition at that point whose mean Kane energy is 1 eV or more lies 0.26 eV higher.", "Some polarisation reaches 1 per μm at 5.93 eV, and at 6.17 eV all of them do, a spread of 0.24 eV. By axis, it is first reached at 5.93 eV along a, 6.17 eV along b and 6.11 eV along c.", "Up to 13 eV, the mean ε₂, smoothed by 0.1 eV, has peaks of 5.7 at 8.3 eV and 3.6 at 11.4 eV.", "Spin–orbit coupling, which is left out, narrows the least direct gap by 0.60 eV, and may move the onsets by as much."]}, "run_times": {"this_property": ["HSE06 single point with band energies (24 atoms, 24 k-points, bands at 6 k-points): 25 s on 16 vCPUs (AMD EPYC).", "r²SCAN single point with independent-particle optics (24 atoms, 60 k-points, 158 bands, k·p interpolation between the k-points): 80 s on 4 vCPUs (AMD EPYC).", "r²SCAN single point with independent-particle optics (24 atoms, 60 k-points, 1 k-point for the optics, 45 empty bands): 21 s on 4 vCPUs (AMD EPYC).", "Together these used 13 vCPU-minutes."]}}